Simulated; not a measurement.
{"formula": "PdCu2Zn5", "space_group": "I4/mmm", "property": "plasma frequency and Fermi velocity", "method": {"name": "r²SCAN", "program": "The DFT code and BoltzTraP2 26.3.1", "known_error": "In our tests on 28 metals, its plasma frequencies missed the measured ones by 13% in the median and were mostly too high, most of all in the magnets Fe and FeSn, at 1.7 and 2.6 times the measured."}, "notes": ["BoltzTraP2 interpolated the bands from 1183 irreducible k-points. The sums over the Fermi surface are at 300 K, without spin–orbit coupling. The plasma frequency is Drude's, unscreened. All electrons are taken to have one mean free path λ, which isn't calculated. Correlations that make electrons heavier are left out."], "structure": {"cell": {"a": 3.878, "c": 14.005}, "sites": [["Pd", "2a", 0, 0, 0], ["Cu", "4e", 0, 0, 0.2482], ["Zn", "2b", 0, 0, 0.5], ["Zn", "8g", 0, 0.5, 0.1322]], "relaxed_in": "r²SCAN", "starting_structure": "a calculated one from the Alexandria database"}, "values": {"plasma_frequency_eV": 8.04, "rms_fermi_velocity_1e5_m_per_s": 11.3, "resistivity_times_mean_free_path_1e-16_ohm_m2": 8.88, "lowest_plasma_frequency_eV": 7.33, "highest_plasma_frequency_eV": 8.37, "resistivity_times_mean_free_path_along_best_axis_1e-16_ohm_m2": 8.4, "resistivity_times_mean_free_path_along_worst_axis_1e-16_ohm_m2": 10.0}, "ground_state": {"method": "r²SCAN", "program": "dft", "energy_above_hull_meV_per_atom": 15, "magnetic_order": "none"}, "notes_on_the_results": {"notes": ["The plasma frequency is 8.37 eV in the ab plane and 7.33 along c, with a root mean square of 8.04. On their own k-mesh, these sums have 0.26 states per eV and atom at the Fermi level.", "The resistivity times λ is 8.40 × 10⁻¹⁶ Ω m² in the ab plane and 10.0 along c, with a harmonic mean of 8.88."]}, "run_times": {"this_property": ["r²SCAN single point with band energies, 2 runs (8 atoms, 400 k-points): 13 s (bands at 87 k-points) and 19 s (bands at 180 k-points) on 4 vCPUs (AMD EPYC).", "r²SCAN single point with band energies, 5 runs (8 atoms, 400 k-points): from 10 s (bands at 525 k-points) to 16 s (bands at 320 k-points) on 16 vCPUs (AMD EPYC), summing to 64 s.", "BoltzTraP2, band interpolation and Boltzmann transport, 4 runs (8 atoms, 5 bands): from 14 s (87 irreducible k-points) to 22 s (1,183 irreducible k-points) on 4 vCPUs (Intel Xeon), summing to 65 s.", "Together these used 24 vCPU-minutes."]}}